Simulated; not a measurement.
{"material": "Pt(111) on ZrO₂(210) (polar orthorhombic hafnia structure)", "family": "metal films on oxides and halides", "design": {"metal": "Pt(111)", "substrate": "o-ZrO2(210)"}, "interface": "Pt(111) on ZrO₂(210) (polar orthorhombic hafnia structure)", "metal_structure": "fcc", "model": "A clean film on a clean face, at 0 K. It is strained to a common cell with at least six of its atoms to a layer, and never to a smaller one or a multiple of that, even where the two lattices match, so it usually meets the face at many different sites. The work of adhesion is the work to part them, or twice the metal's surface energy if that is less. The contact angle follows from it by the Young–Dupré equation.", "method": "r²SCAN+rVV10 with PAW at 450 eV, in the DFT code. The learned potential PET-MAD searched for the face's reconstruction and the film's placing, and DFT relaxed the lowest that it found, with the ceramic's lower half held and the film's outer layers rigid. There is no dipole correction. Each material's crystal and surface energy, and an insulator's band edges, were calculated once beforehand, and aren't among this design's timed runs.", "check_against_measurements": {"summary": "The work of adhesion was compared with published wetting, mostly read at second hand (Harding 1970, Ogino 1973, Li 1992, Gladkikh 2015, and others). Nearly all is of liquid drops, whose works were divided by 0.78, the median ratio of the liquids' measured tensions to the calculated surface energies. On 46 pairs, changes were 0.73 J/m² off, against 0.84 for predicting none, but changes of substrate alone were no better than predicting none, and Fe, Co and Ni on silica came out about 1 J/m² too low. So the least change is supported only for a change of metal. A single contact angle, fitted to all pairs, does better, at 0.60. Pairs that reacted in the laboratory were left out, though some are allowed here, such as Ti on MgO. The angle was not scored, and the height and the barrier are unchecked. Three pairs that were found later, on Y₂O₃ and BaTiO₃, were missed by 0.4 to 0.6 J/m², and leave those figures nearly as they are. Only 16 of the listed crystals were compared, so the rest are unchecked, as are films of Sb, Bi and compounds.", "properties": {"work of adhesion": {"bar": "missed, with an error in a change of 0.73 J/m² where at most 0.45 was allowed, and 73% of signs right where 80% were needed", "least_change_taken_as_resolved": "0.8 J/m²"}}, "failed": {"a work of adhesion's change between two substrates": "an error in a change of 0.68 J/m², against a bar of 0.45 and 0.60 for predicting no change"}}, "known_limit": "The work to part is the strained film's, while the metal's surface energy is the unstrained one. The contact angle, the cap on the work of adhesion and any interface energy therefore mix the two, and may be biased where the strain changes the film's area by over 5%, as it does in this cell. The size of that bias wasn't calculated.", "work_of_adhesion_J_per_m2": 1.51, "work_to_part_J_per_m2": 1.51, "work_to_part_before_sides_relax_J_per_m2": 1.98, "work_to_part_by_PET_MAD_J_per_m2": 1.05, "given_back_as_sides_relax_J_per_m2": {"film": 0.07, "ceramic": 0.39}, "contact_angle_degrees": 106, "metal_surface_energy_J_per_m2": 2.1, "ceramic_surface_energy_mean_of_both_faces_J_per_m2": 1.75, "first_layer_above_highest_ceramic_atom_angstrom": 2.0, "first_layer_to_nearest_ceramic_atom": {"Pt–O": {"least_angstrom": 2.01, "mean_angstrom": 2.83, "film_atoms": 8, "film_atoms_near_the_least": 3, "near_means_within_angstrom": 0.35}, "Pt–Zr": {"least_angstrom": 2.76, "mean_angstrom": 3.17, "film_atoms": 8, "film_atoms_near_the_least": 4, "near_means_within_angstrom": 0.35}}, "in_the_top_angstrom_of_a_cell_of_the_bare_face": "4 O and 2 Zr", "area_angstrom2": 58.0, "film_principal_strains": [0.0575, 0.0279], "angle_as_laid_between_film_shortest_in_plane_bond_and_face_shortest_repeat_degrees": 29.3, "k_mesh": [5, 2, 1], "electron_barrier_with_HSE06_edges_eV": 2.76, "ceramic_HSE06_gap_on_its_mesh_eV": 5.52, "barrier_range_over_the_middle_atoms_eV": 0.91, "barrier_definition": "The bulk's HSE06 conduction edge, lined up on the electrostatic potential at the slab's middle atoms, less the slab's r²SCAN+rVV10 Fermi level. The range is the span of those atoms' line-ups. That span is between single sites of a thin, relaxed slab, and isn't the mean's error. In 173 test designs the innermost atoms alone moved the mean by at most about 0.25 eV.", "bulk_HSE06_and_r2SCAN_edges_seconds_on_16_CPUs": 137, "crystals": ["ZrO₂ is indexed in Pca21, with a = 5.271 Å, b = 5.061 Å, c = 5.084 Å, as DFT relaxed it. It started from the Materials Project's entry mp-556605, which PET-MAD relaxed first."], "structure_relaxed_by_PET_MAD": {"cell_angstrom": [[0.0, 5.084, 0.0], [-11.413, 0.0, 0.0], [0.0, 0.0, 28.481]], "elements": ["O", "Zr", "Zr", "O", "O", "O", "O", "O", "O", "Zr", "Zr", "O", "O", "Zr", "Zr", "O", "O", "O", "O", "O", "O", "Zr", "Zr", "O", "O", "Zr", "Zr", "O", "O", "O", "O", "O", "O", "Zr", "Zr", "O", "O", "Zr", "Zr", "O", "O", "O", "O", "O", "O", "Zr", "Zr", "O", "Pt", "Pt", "Pt", "Pt", "Pt", "Pt", "Pt", "Pt", "Pt", "Pt", "Pt", "Pt", "Pt", "Pt", "Pt", "Pt", "Pt", "Pt", "Pt", "Pt", "Pt", "Pt", "Pt", "Pt", "Pt", "Pt", "Pt", "Pt", "Pt", "Pt", "Pt", "Pt"], "positions_angstrom": [[-1.14, 0.905, 5.537], [-11.19, 2.089, 6.309], [-5.427, 0.148, 6.143], [-6.975, 1.186, 5.5], [-3.834, 1.357, 6.306], [-3.708, 3.948, 6.546], [-9.582, 0.937, 6.485], [-9.53, 3.463, 6.622], [-6.193, 3.498, 6.89], [-7.883, 2.297, 6.917], [-2.206, 0.11, 7.046], [-0.918, 3.475, 7.254], [-5.745, 0.954, 7.963], [-4.341, 2.63, 7.973], [-9.827, 4.919, 8.22], [-0.275, 0.998, 8.043], [-8.247, 1.211, 8.626], [-8.144, 3.771, 8.846], [-2.832, 1.285, 8.72], [-2.765, 3.809, 9.026], [-10.61, 3.28, 9.332], [-1.084, 2.549, 9.271], [-6.64, 0.007, 9.559], [-5.507, 3.253, 9.575], [-10.072, 0.727, 10.307], [-8.91, 2.491, 10.368], [-3.014, 0.03, 10.625], [-4.902, 0.761, 10.585], [-1.354, 1.278, 10.89], [-1.239, 3.826, 11.149], [-7.372, 1.223, 11.085], [-7.268, 3.759, 11.305], [-3.761, 3.506, 11.842], [-5.611, 2.475, 11.672], [-11.121, -0.002, 11.932], [-9.818, 3.376, 11.98], [-3.152, 0.888, 12.679], [-1.888, 2.607, 12.752], [-7.55, 4.932, 12.95], [-9.344, 0.85, 13.024], [-5.953, 1.057, 13.253], [-5.867, 3.628, 13.426], [-0.416, 1.319, 13.306], [-0.32, 3.807, 13.617], [-8.459, 3.606, 14.303], [-10.181, 2.525, 13.899], [-4.346, 4.843, 13.826], [-2.984, 3.349, 14.33], [-2.807, 3.412, 16.344], [-1.376, 0.951, 16.4], [-5.65, 3.483, 16.428], [-4.252, 0.897, 16.368], [-8.464, 3.573, 16.331], [-7.057, 0.976, 16.403], [-11.391, 3.555, 16.401], [-9.956, 1.032, 16.411], [-2.812, 0.056, 18.552], [-1.406, 2.649, 18.569], [-5.668, 0.106, 18.592], [-4.234, 2.623, 18.582], [-8.516, 0.105, 18.562], [-7.125, 2.658, 18.575], [-11.372, 0.141, 18.592], [-9.942, 2.7, 18.56], [-2.822, 1.794, 20.714], [-1.395, -0.748, 20.714], [-5.675, 1.794, 20.714], [-4.248, -0.748, 20.714], [-8.528, 1.794, 20.714], [-7.102, -0.748, 20.714], [-11.381, 1.794, 20.714], [-9.955, -0.748, 20.714], [-2.822, 3.488, 22.98], [-1.395, 0.946, 22.98], [-5.675, 3.488, 22.98], [-4.248, 0.946, 22.98], [-8.528, 3.488, 22.98], [-7.101, 0.946, 22.98], [-11.381, 3.488, 22.98], [-9.955, 0.946, 22.98]]}, "structure_relaxed_by_DFT": {"cell_angstrom": [[0.0, 5.084, 0.0], [-11.413, 0.0, 0.0], [0.0, 0.0, 28.481]], "elements": ["O", "Zr", "Zr", "O", "O", "O", "O", "O", "O", "Zr", "Zr", "O", "O", "Zr", "Zr", "O", "O", "O", "O", "O", "O", "Zr", "Zr", "O", "O", "Zr", "Zr", "O", "O", "O", "O", "O", "O", "Zr", "Zr", "O", "O", "Zr", "Zr", "O", "O", "O", "O", "O", "O", "Zr", "Zr", "O", "Pt", "Pt", "Pt", "Pt", "Pt", "Pt", "Pt", "Pt", "Pt", "Pt", "Pt", "Pt", "Pt", "Pt", "Pt", "Pt", "Pt", "Pt", "Pt", "Pt", "Pt", "Pt", "Pt", "Pt", "Pt", "Pt", "Pt", "Pt", "Pt", "Pt", "Pt", "Pt"], "positions_angstrom": [[-1.14, 0.905, 5.537], [-11.19, 2.089, 6.309], [-5.427, 0.148, 6.143], [-6.975, 1.186, 5.5], [-3.834, 1.357, 6.306], [-3.708, 3.948, 6.546], [-9.582, 0.937, 6.485], [-9.53, 3.463, 6.622], [-6.193, 3.498, 6.89], [-7.883, 2.297, 6.917], [-2.206, 0.11, 7.046], [-0.918, 3.475, 7.254], [-5.745, 0.954, 7.963], [-4.341, 2.63, 7.973], [-9.827, 4.919, 8.22], [-0.275, 0.998, 8.043], [-8.247, 1.211, 8.626], [-8.144, 3.771, 8.846], [-2.832, 1.285, 8.72], [-2.765, 3.809, 9.026], [-10.61, 3.28, 9.332], [-1.084, 2.549, 9.271], [-6.64, 0.007, 9.559], [-5.507, 3.253, 9.575], [-10.073, 0.714, 10.295], [-8.905, 2.49, 10.359], [-3.003, 0.037, 10.618], [-4.896, 0.764, 10.57], [-1.333, 1.267, 10.868], [-1.229, 3.822, 11.205], [-7.366, 1.227, 11.077], [-7.284, 3.763, 11.303], [-3.763, 3.524, 11.817], [-5.597, 2.484, 11.65], [-11.082, -0.015, 11.904], [-9.9, 3.309, 11.949], [-3.148, 0.928, 12.645], [-1.874, 2.578, 12.761], [-7.511, 4.946, 12.944], [-9.33, 0.796, 12.972], [-5.914, 1.074, 13.213], [-5.856, 3.631, 13.424], [-0.396, 1.293, 13.271], [-0.265, 3.775, 13.812], [-8.437, 3.574, 14.19], [-10.122, 2.452, 13.899], [-4.336, 4.854, 13.786], [-2.95, 3.407, 14.257], [-2.904, 3.43, 16.266], [-1.405, 1.1, 16.319], [-5.694, 3.479, 16.278], [-4.314, 0.939, 16.283], [-8.488, 3.596, 16.223], [-7.131, 1.006, 16.304], [-11.546, 3.764, 16.085], [-9.994, 1.094, 16.337], [-2.848, 0.077, 18.414], [-1.413, 2.706, 18.434], [-5.719, 0.077, 18.447], [-4.273, 2.637, 18.459], [-8.567, 0.101, 18.434], [-7.178, 2.668, 18.453], [-11.416, 0.103, 18.429], [-10.018, 2.75, 18.393], [-2.862, 1.764, 20.543], [-1.435, -0.778, 20.543], [-5.715, 1.764, 20.543], [-4.288, -0.778, 20.543], [-8.568, 1.764, 20.543], [-7.141, -0.778, 20.543], [-11.421, 1.764, 20.543], [-9.995, -0.778, 20.543], [-2.862, 3.459, 22.81], [-1.435, 0.917, 22.81], [-5.715, 3.459, 22.81], [-4.288, 0.917, 22.81], [-8.568, 3.459, 22.81], [-7.141, 0.917, 22.81], [-11.421, 3.459, 22.81], [-9.995, 0.917, 22.81]]}, "run_times": ["search of a film's placings with PET-MAD (80 atoms): 55 s on 16 vCPUs (Intel Xeon).", "r²SCAN+rVV10 relaxation of a slab, 5 runs (32 to 80 atoms): 41 to 463 s each on 16 vCPUs (AMD EPYC, Intel Xeon).", "r²SCAN+rVV10 levels of a slab (80 atoms): 64 s on 16 vCPUs (Intel Xeon)."]}